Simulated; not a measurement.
{"series": "A free film of a compound in the phase rutile (P4₂/mnm) with (110) faces, 4 layers of cations thick, in a 2×1 cell, at its crystal's own lattice, with 2 × (HCl taken up) on each face of the cell", "what_changes": "the compound", "about": "These values are gathered from the members' own records, and the series may have further members that aren't given here. A pair of members is compared in the methods that have both. The methods disagree on it if two put it in opposite orders, each by more than any stated margin, and it's otherwise too close to tell if one is within that margin. Signs are counted likewise. A percentage is null where the mean size is within the margin. Agreement between methods doesn't show that they're right.", "quantities": [{"quantity": "the mean surface energy of its two faces, against free HCl at 0 K, in J/m²", "methods_and_checks": ["Single points, in VASP unless another code is named, on r²SCAN+rVV10 structures that the learned potential PET-MAD searched, at 0 K with static nuclei. One-shot HSE06 is HSE06's energy and levels on r²SCAN+rVV10's orbitals, without self-consistency. It hasn't been checked against measurements. A search with twice the effort, from another seed, found a lower form, by over 0.02 J/m², in 3 of 34 films with an ending or moved ions that keep their phase. The largest gain was 0.09 J/m², or 8% of their mean surface energy. The records give the forms so found, but a film with no such start may have missed as much."], "members": [{"member": "TiO2", "r²SCAN+rVV10": -0.086, "r²SCAN": -0.134, "PBEsol": -0.205, "LDA": -0.308, "one-shot HSE06": -0.125}, {"member": "SnO2", "r²SCAN+rVV10": -0.166, "r²SCAN": -0.222, "PBEsol": -0.297, "LDA": -0.387, "one-shot HSE06": -0.226}, {"member": "GeO2", "r²SCAN+rVV10": 0.186, "r²SCAN": 0.135, "PBEsol": -0.027, "LDA": -0.172, "one-shot HSE06": 0.145}], "agreement": {"margin": 0.02, "all methods": {"on_each_member's_sign": {"agree": 2, "disagree": 1}, "on_each_pair's_order": {"agree": 3, "disagree": 0}}, "r²SCAN against r²SCAN+rVV10": {"on_each_member's_sign": {"agree": 3, "disagree": 0}, "on_each_pair's_order": {"agree": 3, "disagree": 0}, "mean_difference": -0.0517, "mean_absolute_difference_as_percent_of_the_mean_size": 35.4, "mean_absolute_difference_in_changes_between_members_as_percent_of_their_mean_size": 2.3}, "PBEsol against r²SCAN+rVV10": {"on_each_member's_sign": {"agree": 2, "disagree": 1}, "on_each_pair's_order": {"agree": 3, "disagree": 0}, "mean_difference": -0.154, "mean_absolute_difference_as_percent_of_the_mean_size": 105.7, "mean_absolute_difference_in_changes_between_members_as_percent_of_their_mean_size": 26.7}, "LDA against r²SCAN+rVV10": {"on_each_member's_sign": {"agree": 2, "disagree": 1}, "on_each_pair's_order": {"agree": 3, "disagree": 0}, "mean_difference": -0.267, "mean_absolute_difference_as_percent_of_the_mean_size": 182.9, "mean_absolute_difference_in_changes_between_members_as_percent_of_their_mean_size": 38.9}, "one-shot HSE06 against r²SCAN+rVV10": {"on_each_member's_sign": {"agree": 3, "disagree": 0}, "on_each_pair's_order": {"agree": 3, "disagree": 0}, "mean_difference": -0.0467, "mean_absolute_difference_as_percent_of_the_mean_size": 32.0, "mean_absolute_difference_in_changes_between_members_as_percent_of_their_mean_size": 6.0}}}, {"quantity": "the film's energy over the compound's usual crystal, against free HCl at 0 K, in meV per cation", "methods_and_checks": ["Single points, in VASP unless another code is named, on r²SCAN+rVV10 structures that the learned potential PET-MAD searched, at 0 K with static nuclei. One-shot HSE06 is HSE06's energy and levels on r²SCAN+rVV10's orbitals, without self-consistency. It hasn't been checked against measurements. A search with twice the effort, from another seed, found a lower form, by over 0.02 J/m², in 3 of 34 films with an ending or moved ions that keep their phase. The largest gain was 0.09 J/m², or 8% of their mean surface energy. The records give the forms so found, but a film with no such start may have missed as much."], "members": [{"member": "TiO2", "r²SCAN+rVV10": -25.8, "r²SCAN": -39.9, "PBEsol": -61.3, "LDA": -92.0, "one-shot HSE06": -37.4}, {"member": "SnO2", "r²SCAN+rVV10": -55.8, "r²SCAN": -74.3, "PBEsol": -99.5, "LDA": -129.9, "one-shot HSE06": -75.6}, {"member": "GeO2", "r²SCAN+rVV10": 52.0, "r²SCAN": 37.6, "PBEsol": -7.6, "LDA": -48.1, "one-shot HSE06": 40.5}], "agreement": {"margin": 3.0, "all methods": {"on_each_member's_sign": {"agree": 2, "disagree": 1}, "on_each_pair's_order": {"agree": 3, "disagree": 0}}, "r²SCAN against r²SCAN+rVV10": {"on_each_member's_sign": {"agree": 3, "disagree": 0}, "on_each_pair's_order": {"agree": 3, "disagree": 0}, "mean_difference": -15.7, "mean_absolute_difference_as_percent_of_the_mean_size": 35.2, "mean_absolute_difference_in_changes_between_members_as_percent_of_their_mean_size": 4.1}, "PBEsol against r²SCAN+rVV10": {"on_each_member's_sign": {"agree": 2, "disagree": 1}, "on_each_pair's_order": {"agree": 3, "disagree": 0}, "mean_difference": -46.3, "mean_absolute_difference_as_percent_of_the_mean_size": 103.9, "mean_absolute_difference_in_changes_between_members_as_percent_of_their_mean_size": 22.4}, "LDA against r²SCAN+rVV10": {"on_each_member's_sign": {"agree": 2, "disagree": 1}, "on_each_pair's_order": {"agree": 3, "disagree": 0}, "mean_difference": -80.1, "mean_absolute_difference_as_percent_of_the_mean_size": 179.9, "mean_absolute_difference_in_changes_between_members_as_percent_of_their_mean_size": 31.4}, "one-shot HSE06 against r²SCAN+rVV10": {"on_each_member's_sign": {"agree": 3, "disagree": 0}, "on_each_pair's_order": {"agree": 3, "disagree": 0}, "mean_difference": -14.3, "mean_absolute_difference_as_percent_of_the_mean_size": 32.1, "mean_absolute_difference_in_changes_between_members_as_percent_of_their_mean_size": 7.7}}}, {"quantity": "the film's gap, in eV", "methods_and_checks": ["Single points, in VASP unless another code is named, on r²SCAN+rVV10 structures that the learned potential PET-MAD searched, at 0 K with static nuclei. One-shot HSE06 is HSE06's energy and levels on r²SCAN+rVV10's orbitals, without self-consistency. The crystals' ionisation energies in HSE06, one-shot or self-consistent, against 9 from photoemission on oxides and GaN: 7% off on average (our mark is 10%), and 3 are too large in size; the changes between them are 71% off (mark 50%), and 24 of 27 go the right way. This missed our marks. A search with twice the effort, from another seed, found a lower form, by over 0.02 J/m², in 3 of 34 films with an ending or moved ions that keep their phase. The largest gain was 0.09 J/m², or 8% of their mean surface energy. The records give the forms so found, but a film with no such start may have missed as much. With hydrogen on the faces, the levels depend on which of several nearly tied arrangements is lowest. In 33 of our first 94 watered films with several forms, those within 0.1 eV of each other differed by over 0.5 eV in the vacuum's step, and by up to 1.9 eV, or 30% of an ionisation energy. One-shot gaps are wider than self-consistent ones by 10% in TiO2, 32% in CeO2, and within 5% of them in our other compounds that had both."], "members": [{"member": "TiO2", "r²SCAN+rVV10": 2.37, "one-shot HSE06": 3.97}, {"member": "SnO2", "r²SCAN+rVV10": 1.16, "one-shot HSE06": 2.04}, {"member": "GeO2", "r²SCAN+rVV10": 1.14, "one-shot HSE06": 2.12}], "agreement": {"margin": 0.05, "one-shot HSE06 against r²SCAN+rVV10": {"on_each_member's_sign": {"agree": 3, "disagree": 0}, "on_each_pair's_order": {"agree": 2, "disagree": 0, "too_close_to_tell": 1}, "mean_difference": 1.15, "mean_absolute_difference_as_percent_of_the_mean_size": 74.1, "mean_absolute_difference_in_changes_between_members_as_percent_of_their_mean_size": 58.5}}}, {"quantity": "the crystal's ionisation energy through the film's faces, as their mean, in eV", "methods_and_checks": ["Single points, in VASP unless another code is named, on r²SCAN+rVV10 structures that the learned potential PET-MAD searched, at 0 K with static nuclei. One-shot HSE06 is HSE06's energy and levels on r²SCAN+rVV10's orbitals, without self-consistency. The crystals' ionisation energies in HSE06, one-shot or self-consistent, against 9 from photoemission on oxides and GaN: 7% off on average (our mark is 10%), and 3 are too large in size; the changes between them are 71% off (mark 50%), and 24 of 27 go the right way. This missed our marks. A search with twice the effort, from another seed, found a lower form, by over 0.02 J/m², in 3 of 34 films with an ending or moved ions that keep their phase. The largest gain was 0.09 J/m², or 8% of their mean surface energy. The records give the forms so found, but a film with no such start may have missed as much. With hydrogen on the faces, the levels depend on which of several nearly tied arrangements is lowest. In 33 of our first 94 watered films with several forms, those within 0.1 eV of each other differed by over 0.5 eV in the vacuum's step, and by up to 1.9 eV, or 30% of an ionisation energy. One-shot gaps are wider than self-consistent ones by 10% in TiO2, 32% in CeO2, and within 5% of them in our other compounds that had both."], "members": [{"member": "TiO2", "r²SCAN+rVV10": 7.47, "one-shot HSE06": 8.15}, {"member": "SnO2", "r²SCAN+rVV10": 8.17, "one-shot HSE06": 9.04}, {"member": "GeO2", "r²SCAN+rVV10": 7.88, "one-shot HSE06": 8.78}], "agreement": {"margin": 0.05, "one-shot HSE06 against r²SCAN+rVV10": {"on_each_member's_sign": {"agree": 3, "disagree": 0}, "on_each_pair's_order": {"agree": 3, "disagree": 0}, "mean_difference": 0.817, "mean_absolute_difference_as_percent_of_the_mean_size": 10.4, "mean_absolute_difference_in_changes_between_members_as_percent_of_their_mean_size": 31.4}}}, {"quantity": "the energy of the change from the bare film, against free HCl at 0 K, in eV for each (HCl taken up)", "methods_and_checks": ["Single points, in VASP unless another code is named, on r²SCAN+rVV10 structures that the learned potential PET-MAD searched, at 0 K with static nuclei. One-shot HSE06 is HSE06's energy and levels on r²SCAN+rVV10's orbitals, without self-consistency. It hasn't been checked against measurements. A search with twice the effort, from another seed, found a lower form, by over 0.02 J/m², in 3 of 34 films with an ending or moved ions that keep their phase. The largest gain was 0.09 J/m², or 8% of their mean surface energy. The records give the forms so found, but a film with no such start may have missed as much."], "members": [{"member": "TiO2", "r²SCAN+rVV10": -1.099, "r²SCAN": -0.873, "PBEsol": -0.87, "LDA": -1.288, "one-shot HSE06": -0.702}, {"member": "SnO2", "r²SCAN+rVV10": -2.256, "r²SCAN": -2.046, "PBEsol": -1.922, "LDA": -2.325, "one-shot HSE06": -1.933}, {"member": "GeO2", "r²SCAN+rVV10": -1.382, "r²SCAN": -1.143, "PBEsol": -1.147, "LDA": -1.619, "one-shot HSE06": -0.986}], "agreement": {"margin": 0.03, "all methods": {"on_each_member's_sign": {"agree": 3, "disagree": 0}, "on_each_pair's_order": {"agree": 3, "disagree": 0}}, "r²SCAN against r²SCAN+rVV10": {"on_each_member's_sign": {"agree": 3, "disagree": 0}, "on_each_pair's_order": {"agree": 3, "disagree": 0}, "mean_difference": 0.225, "mean_absolute_difference_as_percent_of_the_mean_size": 14.2, "mean_absolute_difference_in_changes_between_members_as_percent_of_their_mean_size": 2.5}, "PBEsol against r²SCAN+rVV10": {"on_each_member's_sign": {"agree": 3, "disagree": 0}, "on_each_pair's_order": {"agree": 3, "disagree": 0}, "mean_difference": 0.266, "mean_absolute_difference_as_percent_of_the_mean_size": 16.8, "mean_absolute_difference_in_changes_between_members_as_percent_of_their_mean_size": 9.1}, "LDA against r²SCAN+rVV10": {"on_each_member's_sign": {"agree": 3, "disagree": 0}, "on_each_pair's_order": {"agree": 3, "disagree": 0}, "mean_difference": -0.165, "mean_absolute_difference_as_percent_of_the_mean_size": 10.4, "mean_absolute_difference_in_changes_between_members_as_percent_of_their_mean_size": 14.5}, "one-shot HSE06 against r²SCAN+rVV10": {"on_each_member's_sign": {"agree": 3, "disagree": 0}, "on_each_pair's_order": {"agree": 3, "disagree": 0}, "mean_difference": 0.372, "mean_absolute_difference_as_percent_of_the_mean_size": 23.6, "mean_absolute_difference_in_changes_between_members_as_percent_of_their_mean_size": 6.4}}}, {"quantity": "the mean surface stress, in N/m", "methods_and_checks": ["Single points, in VASP unless another code is named, on r²SCAN+rVV10 structures that the learned potential PET-MAD searched, at 0 K with static nuclei. One-shot HSE06 is HSE06's energy and levels on r²SCAN+rVV10's orbitals, without self-consistency. It hasn't been checked against measurements. A search with twice the effort, from another seed, found a lower form, by over 0.02 J/m², in 3 of 34 films with an ending or moved ions that keep their phase. The largest gain was 0.09 J/m², or 8% of their mean surface energy. The records give the forms so found, but a film with no such start may have missed as much."], "members": [{"member": "TiO2", "r²SCAN+rVV10": -0.95}, {"member": "SnO2", "r²SCAN+rVV10": -0.47}, {"member": "GeO2", "r²SCAN+rVV10": -1.45}]}]}